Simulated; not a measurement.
{"formula": "Ca2Ta2O7", "space_group": "P2_1", "property": "refractive index and optical absorption", "method": {"name": "r²SCAN by independent particles, moved to HSE06's gap, without excitons, local fields, phonons or spin–orbit coupling", "program": "dft", "known_error": "In our tests on 54 crystals with direct gaps over 1.2 eV, it missed the refractive index measured below the gap by 3% on average, while Abbe numbers were about a quarter too high, and absorption near the edge was often only half the measured."}, "notes": ["The onsets share the error of HSE06's gap. In our tests on 35 oxides of early transition metals to which it gave over 4 eV, HSE06's gap was always wider than the measured one, mostly an edge of absorption, by 1.0 eV on average.", "The remaining notes are on the crystal's structure and ground state.", "In a wide-gap oxide of Ti, V, Nb, Ta, Mo or W, the gap in r²SCAN is typically 0 to 15% below the measured edge of absorption, by our tests."], "structure": {"cell": {"a": 7.678, "b": 5.482, "c": 13.49, "beta": 98.25}, "sites": [["Ca", "2a", 0.1392, 0, 0.065], ["Ca", "2a", 0.2278, 0.4384, 0.4096], ["Ca", "2a", 0.2825, 0.9236, 0.6229], ["Ca", "2a", 0.3601, 0.4316, 0.9071], ["Ta", "2a", 0.0302, 0.4347, 0.6124], ["Ta", "2a", 0.079, 0.9432, 0.8214], ["Ta", "2a", 0.414, 0.4481, 0.1771], ["Ta", "2a", 0.4739, 0.9346, 0.3864], ["O", "2a", 0.0172, 0.1272, 0.6824], ["O", "2a", 0.0486, 0.7142, 0.5171], ["O", "2a", 0.0752, 0.211, 0.9056], ["O", "2a", 0.1107, 0.6423, 0.7187], ["O", "2a", 0.1337, 0.7209, 0.9249], ["O", "2a", 0.1737, 0.351, 0.1982], ["O", "2a", 0.2234, 0.0062, 0.3932], ["O", "2a", 0.2712, 0.342, 0.5854], ["O", "2a", 0.3264, 0.017, 0.801], ["O", "2a", 0.3686, 0.7379, 0.1128], ["O", "2a", 0.4128, 0.2416, 0.0653], ["O", "2a", 0.428, 0.6215, 0.3205], ["O", "2a", 0.4608, 0.7135, 0.5185], ["O", "2a", 0.5, 0.1372, 0.2783]], "relaxed_in": "r²SCAN", "starting_structure": "a guess, made by putting other elements into another crystal's structure, and relaxing or resizing it with learned potentials"}, "values": {"refractive_index_at_long_wavelengths": 2.01, "electronic_permittivity": 4.03, "refractive_index_at_589_nm": 2.05, "refractive_index_at_589_nm_by_polarisation": {"at 3° from c": 2.03, "nearly perpendicular to the bc plane": 2.03, "along b": 2.09}, "birefringence_at_long_wavelengths": 0.056, "birefringence_at_589_nm": 0.06, "abbe_number": 35, "onset_of_direct_absorption_at_1_per_μm_eV": 5.31, "onset_above_band_gap_eV": 0.38, "onset_of_direct_absorption_at_10_per_μm_eV": 5.68, "direct_absorption_at_589_nm_per_μm": 0, "efficiency_of_an_ideal_solar_cell_0.5_μm_thick_by_direct_absorption_percent": 0.0}, "ground_state": {"method": "r²SCAN", "program": "dft", "energy_above_hull_meV_per_atom": 0, "magnetic_order": "none"}, "notes_on_the_results": {"notes": ["Every transition is moved up by 0.99 eV, which makes the least direct gap 4.95 eV, as in HSE06. The band gap in HSE06 is 4.92 eV, and without phonons nothing is absorbed between the two.", "The transition across r²SCAN's least direct gap, at Γ, is forbidden or nearly so: its Kane energy 2|p|²/m is under 0.01 eV. The first transition at that point whose mean Kane energy is 1 eV or more lies 0.54 eV higher.", "Direct absorption that is under 1 per μm, but can still matter in a thick piece, begins at the least direct gap of 4.95 eV.", "Some polarisation reaches 1 per μm at 5.23 eV, and at 5.36 eV all of them do, a spread of 0.13 eV. The first polarisation lies perpendicular to the bc plane and the last at 22° from c, 69° apart.", "Up to 12 eV, the mean ε₂, smoothed, has peaks of 6.8 at 7.4 eV and 4.8 at 10.8 eV."]}, "run_times": {"this_property": ["HSE06 single point with band energies (44 atoms, 12 k-points, bands at 6 k-points): 2.0 min on 16 vCPUs (AMD EPYC).", "r²SCAN single point with independent-particle optics, 2 runs (44 atoms, 36 k-points): 73 s (1 k-point for the optics, 153 empty bands) and 16 min (204 empty bands) on 16 vCPUs (AMD EPYC).", "Together these used 5.2 vCPU-hours."]}}